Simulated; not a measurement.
{"formula": "PbTiO4", "space_group": "I4_1md", "property": "large polarons", "method": {"name": "r²SCAN, by Fröhlich's model and Feynman's solution of it, from the band masses, the Born charges and the vibrations at Γ", "program": "dft", "known_error": "In our tests on six simple semiconductors and halides, the electrons' coupling lay within 20% of the value that follows from measurements in five (listed by Devreese, arXiv:cond-mat/0004497) and was half of it in CuCl (whose measured phonon we took from memory), and holes, edges of d or f bands and compounds of Pb, Bi or Po weren't tested."}, "notes": ["Spin–orbit coupling is left out. Where an edge is made of the levels of Pb, other than s levels, it can change that carrier's mass severalfold, and the other values change with the mass.", "Masses are in electron masses, at the polar phonons' energy from each band edge, and α is the Fröhlich coupling. The model leaves out short-range forces, which can trap a carrier whatever its α.", "The remaining notes are on the crystal's structure and ground state.", "The gap in r²SCAN is typically 20 to 30% too narrow, by our tests."], "caution": "Some of these results are doubtful; see the notes after them.", "values": {"electron_frohlich_coupling": null, "electron_polaron_binding_meV": null, "electron_polaron_mass_m_e": null, "hole_frohlich_coupling": null, "hole_polaron_binding_meV": null, "hole_polaron_mass_m_e": null, "mean_longitudinal_polar_phonon_meV": null}, "structure": {"cell": {"a": 6.745, "c": 6.41}, "sites": [["Pb", "4a", 0, 0, 0], ["Ti", "4a", 0, 0, 0.4947], ["O", "8b", 0, 0.3021, 0.5214], ["O", "8b", 0, 0.3105, 0.9758]], "relaxed_in": "r²SCAN", "starting_structure": "a calculated one from the Alexandria database"}, "ground_state": {"method": "r²SCAN", "program": "dft", "energy_above_hull_meV_per_atom": 75, "magnetic_order": "none"}, "notes_on_the_results": {"notes": ["A vibration at Γ is too near zero to tell whether the crystal would distort. It lies at 16i cm⁻¹, and its kinetic energy is 67% Ti, 18% O and 14% Pb.", "ε∞ is 6.63. What follows is for the undistorted crystal, and leaves out any vibration that stays imaginary with the long wave's own field. By the others, 1/ε∞ − 1/ε₀, as a mean over directions, is 0.152. The longitudinal polar modes that screen most lie between 26 and 88 meV. One mean stands for them only roughly. Of all this, only ε∞ counts as a value.", "Electrons, at Γ: the conductivity mass is 0.38, and α uses ⟨√m⟩² = 0.42, over 2 bands. Summed over the polar modes, α is 1.57, and with a mean phonon of 60 meV the length √(ħ/2mω) is 12.2 Å. The polaron is bound by 96.6 meV, and its mass is 0.52. The bands' mixing, which is left out, would make the polaron heavier. By direction and band, the masses run from about 0.24 to 0.78 or more, so one mass stands for them only roughly. None of these numbers for the electrons counts as a value, since the crystal may distort.", "Holes, at Γ: the conductivity mass is 1.9, and α uses ⟨√m⟩² = 1.9. Summed over the polar modes, α is 3.36, and with a mean phonon of 59 meV the length √(ħ/2mω) is 5.8 Å. The polaron is bound by 207 meV, and its mass is 3.9. So heavy a carrier, with so short a length, may really be a small polaron, which this model doesn't describe. None of these numbers for the holes counts as a value, since the crystal may distort."]}, "run_times": {"this_property": ["r²SCAN DFPT Γ-point phonons, permittivity and Born charges with their ground state (12 atoms, 5×5×5 k-mesh, further k-points of its own for the field's response): 38 s on 16 vCPUs (AMD EPYC).", "r²SCAN DFPT Γ-point phonons with their ground state (12 atoms, 8×8×8 k-mesh): 85 s on 16 vCPUs (AMD EPYC).", "r²SCAN single point with band energies (12 atoms, 4×4×4 k-mesh, bands at 49 k-points): 13 s on 4 vCPUs (AMD EPYC).", "Together these used 34 vCPU-minutes."]}}